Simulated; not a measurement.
{"formula": "C20H13Br2P", "space_group": "P-1", "property": "relaxed structure and formation energy", "method": {"name": "r²SCAN+rVV10", "program": "dft", "known_error": "On molecular and organic crystals with hydrogen in our tests, none with a Hubbard U, it put 14 formation energies 0.1 eV per atom below their measured enthalpies, and made volumes 5% too small, on average. Its competing phases and elements may have used any of our builds. Put on one zero, their energies agreed within 0.13 meV per atom in nine of ten, but about one magnetic run in fifty ended in another state."}, "notes": ["The hull is built from a list of measured and predicted phases of these elements, in the same method. Most of those were relaxed by a learned potential and then loosely by DFT, which in a few left the potential's cell as it was.", "The formation energy leaves out zero-point energy, which matters with so much hydrogen.", "The cohesive energy is relative to free atoms, and not to free molecules.", "An organic compound can lie far above the hull and still keep, since its bonds change only over high barriers.", "The groups are judged by their atoms' distances, and leave out bonds to metals.", "A label such as C1 counts that element's sites, in the structure's order.", "Our list of phases has no other structure of this formula, so none was compared.", "In a crystal of molecules, the gap in r²SCAN+rVV10 was typically 35 to 45% narrower than by G₀W₀ in our tests."], "structure": {"cell": {"a": 9.413, "b": 9.997, "c": 10.386, "alpha": 100.32, "beta": 108.76, "gamma": 110.04}, "sites": [["C", "2i", 0.0197, 0.0139, 0.2464], ["C", "2i", 0.017, 0.8798, 0.2685], ["C", "2i", 0.0906, 0.1989, 0.6751], ["C", "2i", 0.086, 0.9317, 0.7204], ["C", "2i", 0.0902, 0.4383, 0.1534], ["C", "2i", 0.0965, 0.6775, 0.2781], ["C", "2i", 0.1172, 0.8043, 0.243], ["C", "2i", 0.1635, 0.3413, 0.1353], ["C", "2i", 0.1793, 0.5793, 0.2612], ["C", "2i", 0.1939, 0.1422, 0.6404], ["C", "2i", 0.1924, 0.0093, 0.6644], ["C", "2i", 0.2276, 0.5247, 0.7714], ["C", "2i", 0.2702, 0.6559, 0.7347], ["C", "2i", 0.3161, 0.5286, 0.9102], ["C", "2i", 0.328, 0.3828, 0.2251], ["C", "2i", 0.3443, 0.6175, 0.3509], ["C", "2i", 0.3995, 0.7899, 0.8362], ["C", "2i", 0.4191, 0.5216, 0.3335], ["C", "2i", 0.4454, 0.6623, 0.0105], ["C", "2i", 0.4877, 0.7933, 0.9735], ["H", "2i", 0.0379, 0.5938, 0.9171], ["H", "2i", 0.1053, 0.0757, 0.2061], ["H", "2i", 0.0836, 0.8268, 0.7365], ["H", "2i", 0.0919, 0.2335, 0.0501], ["H", "2i", 0.2017, 0.6534, 0.6272], ["H", "2i", 0.2733, 0.1988, 0.5925], ["H", "2i", 0.2723, 0.9646, 0.6357], ["H", "2i", 0.2828, 0.4273, 0.9398], ["H", "2i", 0.3865, 0.3081, 0.2121], ["H", "2i", 0.4318, 0.8911, 0.8064], ["H", "2i", 0.4099, 0.1029, 0.948], ["H", "2i", 0.4532, 0.4459, 0.595], ["H", "2i", 0.5129, 0.6647, 0.1181], ["P", "2i", 0.049, 0.3546, 0.6367], ["Br", "2i", 0.2678, 0.8841, 0.1618], ["Br", "2i", 0.4723, 0.8041, 0.504]], "relaxed_in": "r²SCAN+rVV10", "before_relaxation": {"source": "a measured one from the Crystallography Open Database", "space_group": "P-1", "cell": {"a": 9.483, "b": 10.099, "c": 10.69, "alpha": 100.85, "beta": 108.66, "gamma": 110.14}, "sites": [["C", "2i", 0.0173, 0.0092, 0.2455], ["C", "2i", 0.0174, 0.8784, 0.2696], ["C", "2i", 0.0868, 0.1977, 0.6739], ["C", "2i", 0.0883, 0.9379, 0.7227], ["C", "2i", 0.0941, 0.4426, 0.1557], ["C", "2i", 0.0985, 0.6798, 0.2802], ["C", "2i", 0.1177, 0.8033, 0.2449], ["C", "2i", 0.1667, 0.3469, 0.1383], ["C", "2i", 0.1814, 0.5816, 0.2634], ["C", "2i", 0.1905, 0.1425, 0.6408], ["C", "2i", 0.1917, 0.0128, 0.6671], ["C", "2i", 0.2235, 0.521, 0.769], ["C", "2i", 0.268, 0.6505, 0.7337], ["C", "2i", 0.3092, 0.5263, 0.904], ["C", "2i", 0.3283, 0.3875, 0.2276], ["C", "2i", 0.3433, 0.6187, 0.3523], ["C", "2i", 0.3975, 0.7834, 0.8335], ["C", "2i", 0.4175, 0.5241, 0.3354], ["C", "2i", 0.4381, 0.6593, 0.0027], ["C", "2i", 0.4825, 0.7877, 0.9671], ["H", "2i", 0.0169, 0.5866, 0.9065], ["H", "2i", 0.0885, 0.0613, 0.2079], ["H", "2i", 0.0897, 0.8491, 0.7393], ["H", "2i", 0.1054, 0.2531, 0.0646], ["H", "2i", 0.2103, 0.648, 0.6418], ["H", "2i", 0.2597, 0.1926, 0.6007], ["H", "2i", 0.2639, 0.9754, 0.6467], ["H", "2i", 0.2792, 0.4383, 0.9287], ["H", "2i", 0.3781, 0.3218, 0.2151], ["H", "2i", 0.4276, 0.8719, 0.8096], ["H", "2i", 0.4287, 0.1213, 0.9656], ["H", "2i", 0.4714, 0.4474, 0.6029], ["H", "2i", 0.496, 0.6624, 0.0947], ["P", "2i", 0.0447, 0.3518, 0.6352], ["Br", "2i", 0.2658, 0.8804, 0.1631], ["Br", "2i", 0.4695, 0.8038, 0.5033]]}}, "values": {"formation_energy_eV_per_atom": 0.061, "energy_above_hull_meV_per_atom": 219, "cohesive_energy_eV_per_atom": 5.25, "band_gap_eV": 3.02, "gap_is_direct": false, "least_direct_gap_eV": 3.07, "density_g_per_cm3": 1.79, "volume_Å3_per_atom": 11.42, "magnetic_order": "none", "covalent_groups_of_non_metals_per_formula_unit": {"C20H13Br2P": 1}, "dimensions_of_bonding": 0, "is_polar": false, "nearest_neighbours_Å": {"C–H": 1.08, "C–C": 1.35, "C–P": 1.81, "C–Br": 1.9}, "neighbours": {"C1, C4, C5, C8, C10, C11, C13, C14, C15, C17, C18, C19 and C20": "1 H at 1.08 to 1.09 Å and 2 C at 1.39 to 1.40 Å (C–C–C 119 to 121°)", "C2 and C9": "3 C at 1.39 to 1.47 Å", "C3, C6 and C12": "2 C at 1.35 to 1.47 Å (120 to 128° apart) and 1 P at 1.81 to 1.83 Å", "C7 and C16": "2 C at 1.35 to 1.45 Å (117 to 122° apart) and 1 Br at 1.90 Å", "H1, H2, H3, H4, H5, H6, H7, H8, H9, H10, H11, H12 and H13": "1 C at 1.08 to 1.09 Å", "P": "3 C (1 at 1.81 and 2 at 1.83 Å)", "Br1 and Br2": "1 C at 1.90 Å"}, "lowest_mixture_of_other_formulas": [{"formula": "C4H12PBr", "space_group": "P6_3mc", "share_of_atoms": 0.5, "formation_energy_eV_per_atom": -0.288}, {"formula": "C", "share_of_atoms": 0.444}, {"formula": "HBr", "space_group": "Cmc2_1", "share_of_atoms": 0.056, "formation_energy_eV_per_atom": -0.264, "structure_is_from": "the Materials Project"}], "energy_above_that_mixture_meV_per_atom": 219}, "measured": ["Measured at 170 K: a = 9.483 Å, b = 10.099 Å, c = 10.690 Å, α = 100.85°, β = 108.66° and γ = 110.14° (Zhou et al., Dalton transactions, 2016; COD 7040971). The relaxed volume is 4.2% smaller. In the measured cell, the relaxed fractional coordinates put every atom but H within 0.09 Å of its measured place, and every H within 0.25 Å. A measured place of H is often rough, above all where it was found with X-rays, which hardly see H and put it too near the atom that it is bonded to.", "Measured: volume 11.92 Å³/atom (170 K, diffraction)."], "notes_on_the_results": {"notes": ["DFT reaches this structure both by itself and after a learned potential has taken the relaxation's first steps. No distortion of lower symmetry was looked for, except any that an order of spins or orbitals brings, so the crystal may be unstable against one.", "The strongest bonds, judged by their lengths, form separate C₂₀H₁₃PBr₂ groups, and the shortest contact between those is H–H at 2.33 Å. Between atoms other than H it is C–C at 3.37 Å.", "The formation energy is relative to graphite, H₂ molecules, black P (measured enthalpies usually start from red P or else from white P, which lies higher) and solid Br₂.", "No moments survive from a start with parallel spins.", "The band gap is indirect, from the zone-boundary point k = (−0.5, 0.5, 0.5) to the zone-boundary point k = (0, 0.5, −0.5). The least direct gap lies at the zone-boundary point k = (0, 0.5, −0.5). Here k is in the reciprocal axes of the conventional cell."]}, "run_times": {"relaxation_and_ground_state": ["The learned potential PET-MAD, first guess at the structure, which DFT may not use (72 atoms): 63 s on 4 vCPUs (AMD EPYC).", "r²SCAN+rVV10 single point, 2 runs (72 atoms, spin-polarised): 26 s (18 k-points) and 32 s (12 k-points) on 16 vCPUs (Intel Xeon).", "r²SCAN+rVV10 relaxation, 4 runs (72 atoms): from 23 s (12 k-points, 10 steps) to 41 s (4×4×4 k-mesh, 2 steps) on 16 vCPUs, summing to 2.1 min.", "r²SCAN+rVV10 single point with band energies, 2 runs (72 atoms, 18 k-points): 34 s (bands at 29 k-points) and 90 s (bands at 68 k-points) on 16 vCPUs (Intel Xeon).", "Together these used 87 vCPU-minutes."]}}